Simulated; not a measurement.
{"material": "amorphous SiO₂/largely crystalline HfO₂ with an oxide layer of 75% Ti and 25% Hg", "family": "dipole layers between amorphous silica and largely crystalline hafnia", "design": {"dopant": "Ti", "codopant": "Hg", "share": 25}, "added_cations_1e14_per_cm2": {"Hg": 1.81, "Ti": 5.44}, "method": "Learned potentials made this structure. NEP89 quenched the two films, and PET-MAD relaxed them, and then, with every mass set to 25 u, melted the middle of the stack at 5000 K, held it at 3200 K for 4.5 ps, cooled it to 1400 K in 9 ps and then to 100 K, and relaxed it. r²SCAN at 500 eV (PAW, Γ point, dipole correction) then relaxed it for up to 12 steps, towards 0.12 eV/Å. Atoms tagged 0 stayed where the potentials put them, and those tagged 2 moved as one body. The undoped stacks' and crystalline oxides' values were calculated beforehand in the DFT code, with the same PAW files. A threshold shift is the vacuum step of a blank, which is the same stack with a layer of HfO₂, less this stack's.", "check_against_measurements": "This method missed its check: for six elements, differences between mean shifts were 0.32 V off, where 0.25 was allowed and predicting no change gives 0.44. That supports a large change's direction, and not its size. The other quantities are unchecked. No measured shift was compared for Hg. Measured with Ti alone, in other stacks: about +0.25 V for 1 nm of its oxide (Maeng et al., Applied Physics Letters 96, 082905, 2010).", "limits": "There is no silicon channel, gate metal or fixed charge, and the layer was put at the interface by hand. The potentials have no explicit long-range electrostatics. PET-MAD's energies favour large dipoles more than r²SCAN's do, so it probably exaggerates differences between layers. The slab's free faces can set its gap. The melt's height is fixed by an assumed volume for each oxide, which the added thickness mostly repeats.", "note": "This is one small glass. Its step scatters from glass to glass by 0.6 to 1.2 V, depending on the layer, so only the mean of many is a prediction. A state's shares are as the DFT code divides it among the atoms, and another division would give other shares.", "zero_of_the_shifts": "The blank only adds HfO₂ to HfO₂, which should shift nothing, yet its vacuum step lies 0.26 ± 0.05 V from that of the stack with no layer, for an unknown cause. So the zero of these shifts is unsure by about that much, and those from the blank were mostly more negative than the measured ones.", "threshold_shift_of_all_cells_V": {"mean": -0.39, "standard_error": 0.068, "cells": 112, "mean_from_the_stack_with_no_layer": -0.12}, "r2SCAN": {"vacuum_step_hafnia_less_silica_eV": -0.845, "slab_gap_eV": 1.222, "highest_filled_state_shares": {"O": 0.94, "Si": 0.02, "Hf": 0.05, "Hg": 0.0, "Ti": 0.0}, "lowest_empty_state_shares": {"O": 0.36, "Si": 0.0, "Hf": 0.01, "Hg": 0.4, "Ti": 0.23}, "threshold_shift_V": -0.445, "largest_force_left_eV_per_angstrom": 4.582, "dopants": {"Hg": {"effective_coordination_number": 1.92, "oxygen_bond_angstrom": 2.019, "share_of_its_oxygens_on_Si": 0.25, "share_of_its_oxygens_on_Hf": 0.5}, "Ti": {"effective_coordination_number": 4.19, "oxygen_bond_angstrom": 1.867, "share_of_its_oxygens_on_Si": 0.61, "share_of_its_oxygens_on_Hf": 0.3}}, "Si_O_Si_bridges": 40, "oxygens_on_one_Si": 16, "O_O_bonds": 0}, "structure_from_the_learned_potentials": {"cell_angstrom": [10.5, 10.5, 29.0], "elements": "O O O Si O Si Si Si Si O O O Si O O Si O O Si O Si O O Si O Si O Si O Si O O O O O Si O O Si O Si O O O O O O Si O O O O O O O Si O Si Si Si Si O Si O O O O O Si O O O O Hf O Hf Hf O O O O O O O O O Hf Hf O O O Hf O Hf O O O O Hf O Hf O O O Hf O Hf Hf O O O O Hf Hf Hf O Hf Hf O Hf O O O Hf Hf Hf O O O Hf O Hf O O O O O O O O Hf O O O Hg O O Ti Hg O O O O Ti O Ti Ti O O Ti Ti O O O O O", "tags": "1010011110010111110000110000100011111101010100100001000111101011010101002212212212222111212111222221221121112122122111121111221212211121211112221111111111111111111111", "positions_angstrom": [[1.978, 4.283, 10.477], [8.64, 5.703, 7.54], [2.202, 9.771, 9.199], [5.654, 4.928, 6.73], [6.681, 10.021, 8.84], [5.413, 0.432, 8.692], [1.622, 2.762, 11.018], [9.407, 10.135, 13.676], [1.181, 4.573, 9.093], [6.353, 4.644, 8.177], [8.553, 8.902, 7.422], [0.188, 3.003, 11.794], [1.719, 0.686, 8.521], [7.039, 2.828, 11.361], [7.344, 5.384, 16.001], [8.97, 0.21, 11.012], [4.4, 9.848, 8.017], [9.133, 1.581, 10.179], [2.967, 1.622, 5.952], [2.766, 3.223, 5.641], [8.082, 9.222, 8.919], [2.188, 3.916, 8.01], [7.33, 7.922, 9.704], [9.196, 2.156, 15.084], [8.873, 7.211, 5.393], [7.969, 4.474, 8.387], [9.904, 9.843, 5.381], [2.728, 4.519, 6.594], [8.19, 3.362, 14.811], [0.227, 0.651, 5.922], [0.451, 7.987, 6.762], [4.494, 1.259, 5.458], [7.393, 5.087, 13.144], [9.292, 9.663, 9.821], [8.049, 4.608, 10.009], [3.455, 8.776, 8.8], [1.482, 1.693, 9.774], [5.2, 1.501, 12.712], [8.563, 2.838, 5.999], [2.813, 2.256, 11.934], [8.208, 5.837, 5.969], [5.212, 1.084, 10.17], [2.876, 1.287, 7.546], [6.525, 6.564, 18.084], [8.455, 3.114, 7.613], [5.592, 3.574, 5.865], [0.105, 9.832, 14.723], [9.53, 8.482, 6.208], [0.432, 0.506, 7.538], [6.58, 5.996, 5.922], [1.726, 0.815, 5.26], [8.879, 1.141, 13.855], [4.114, 5.325, 6.856], [0.811, 6.047, 8.549], [7.326, 1.817, 5.584], [5.955, 7.736, 10.604], [1.52, 8.154, 16.422], [4.043, 2.648, 12.922], [6.625, 8.699, 13.561], [1.43, 6.865, 7.297], [8.133, 4.951, 14.629], [1.761, 5.754, 6.146], [6.214, 1.405, 11.45], [10.273, 3.82, 9.301], [8.563, 4.352, 5.313], [8.232, 9.027, 13.621], [5.712, 1.647, 7.697], [4.486, 8.167, 9.919], [5.797, 2.002, 6.126], [9.996, 10.242, 12.148], [2.737, 7.598, 7.927], [9.898, 2.016, 5.618], [8.123, 3.021, 21.927], [9.597, 10.02, 23.311], [4.21, 8.414, 19.504], [9.598, 3.02, 23.312], [1.759, 8.27, 22.208], [6.735, 4.808, 20.036], [0.393, 4.768, 23.679], [2.872, 6.52, 21.924], [9.086, 6.529, 18.129], [5.594, 6.522, 21.73], [8.452, 1.271, 23.74], [3.2, 4.77, 23.738], [8.121, 6.523, 21.928], [4.297, 0.052, 17.577], [5.366, 3.002, 19.574], [2.57, 7.966, 18.252], [0.392, 8.271, 23.682], [7.754, 8.201, 16.399], [5.592, 10.02, 21.73], [5.422, 10.106, 19.528], [1.467, 4.723, 20.107], [10.476, 6.482, 19.664], [0.346, 3.019, 21.724], [5.641, 1.27, 23.687], [2.875, 3.02, 21.923], [8.452, 8.272, 23.74], [4.346, 3.019, 23.314], [1.523, 1.195, 20.082], [7.01, 1.271, 22.215], [3.199, 1.271, 23.737], [8.79, 1.313, 16.371], [3.937, 3.01, 18.054], [7.011, 4.771, 22.214], [9.202, 3.223, 18.074], [5.232, 6.544, 19.597], [0.174, 10.008, 19.59], [0.343, 10.019, 21.725], [4.224, 1.238, 19.872], [0.344, 6.521, 21.725], [8.453, 4.773, 23.739], [8.069, 8.372, 18.438], [7.008, 8.272, 22.217], [1.762, 4.768, 22.208], [1.416, 2.956, 18.204], [2.697, 4.667, 18.372], [2.772, 1.337, 18.396], [9.379, 4.789, 19.951], [4.343, 10.02, 23.315], [6.728, 8.3, 20.071], [3.816, 6.373, 18.08], [2.052, 1.27, 16.373], [7.937, 4.784, 18.362], [1.76, 1.27, 22.208], [9.597, 6.521, 23.311], [1.523, 8.218, 20.016], [5.641, 4.769, 23.684], [6.836, 10.116, 18.121], [4.344, 6.519, 23.314], [5.596, 3.019, 21.73], [8.127, 1.321, 18.231], [1.664, 9.978, 18.071], [6.078, 8.544, 12.019], [3.199, 8.27, 23.736], [6.735, 3.005, 18.102], [0.392, 1.271, 23.679], [9.352, 9.928, 18.088], [1.321, 6.346, 18.197], [9.511, 1.28, 19.757], [0.03, 3.069, 19.622], [2.871, 10.02, 21.924], [8.121, 10.021, 21.927], [5.64, 8.27, 23.689], [0.265, 6.777, 15.58], [5.854, 9.836, 14.45], [4.807, 8.118, 16.416], [9.226, 3.244, 10.717], [2.677, 6.847, 13.352], [3.035, 9.791, 15.048], [2.265, 4.528, 16.293], [6.763, 1.291, 20.085], [4.793, 4.026, 12.439], [4.667, 9.778, 15.876], [3.362, 2.762, 14.368], [6.366, 4.643, 11.762], [1.945, 2.963, 15.562], [6.336, 7.277, 14.279], [4.223, 4.737, 19.874], [6.46, 7.105, 16.12], [1.485, 9.983, 15.923], [9.558, 5.674, 14.452], [7.412, 0.29, 11.517], [5.825, 6.155, 10.926], [0.228, 2.73, 15.003], [9.505, 8.283, 19.96]]}, "structure_after_r2SCAN": {"cell_angstrom": [10.5, 10.5, 29.0], "elements": "O O O Si O Si Si Si Si O O O Si O O Si O O Si O Si O O Si O Si O Si O Si O O O O O Si O O Si O Si O O O O O O Si O O O O O O O Si O Si Si Si Si O Si O O O O O Si O O O O Hf O Hf Hf O O O O O O O O O Hf Hf O O O Hf O Hf O O O O Hf O Hf O O O Hf O Hf Hf O O O O Hf Hf Hf O Hf Hf O Hf O O O Hf Hf Hf O O O Hf O Hf O O O O O O O O Hf O O O Hg O O Ti Hg O O O O Ti O Ti Ti O O Ti Ti O O O O O", "tags": "1010011110010111110000110000100011111101010100100001000111101011010101002212212212222111212111222221221121112122122111121111221212211121211112221111111111111111111111", "positions_angstrom": [[2.063, 4.34, 10.477], [8.64, 5.703, 7.54], [2.215, 9.771, 9.219], [5.654, 4.928, 6.73], [6.681, 10.021, 8.84], [5.42, 0.435, 8.68], [1.788, 2.794, 10.988], [9.746, 9.389, 13.485], [1.226, 4.596, 9.092], [6.353, 4.644, 8.177], [8.553, 8.902, 7.422], [0.366, 2.977, 11.822], [1.719, 0.686, 8.521], [7.184, 2.624, 11.243], [7.732, 4.609, 15.556], [9.17, 0.029, 11.015], [4.412, 9.825, 8.051], [9.419, 1.44, 10.296], [2.967, 1.622, 5.952], [2.766, 3.223, 5.641], [8.082, 9.222, 8.919], [2.188, 3.916, 8.01], [7.319, 7.879, 9.627], [9.481, 1.432, 14.909], [8.873, 7.211, 5.393], [7.969, 4.474, 8.387], [9.904, 9.843, 5.381], [2.728, 4.519, 6.594], [8.687, 2.68, 14.253], [0.227, 0.651, 5.922], [0.451, 7.987, 6.762], [4.494, 1.259, 5.458], [8.078, 4.716, 12.768], [9.351, 9.521, 9.787], [8.078, 4.506, 10.019], [3.447, 8.756, 8.803], [1.604, 1.7, 9.8], [5.412, 1.3, 12.718], [8.563, 2.838, 5.999], [3.048, 2.356, 11.894], [8.208, 5.837, 5.969], [5.307, 1.024, 10.204], [2.876, 1.287, 7.546], [6.785, 5.795, 17.77], [8.455, 3.114, 7.613], [5.592, 3.574, 5.865], [0.504, 9.019, 14.487], [9.53, 8.482, 6.208], [0.432, 0.506, 7.538], [6.58, 5.996, 5.922], [1.726, 0.815, 5.26], [9.05, 0.245, 13.959], [4.114, 5.325, 6.856], [0.811, 6.047, 8.549], [7.326, 1.817, 5.584], [5.98, 7.593, 10.496], [2.174, 7.332, 16.09], [4.327, 2.513, 12.858], [6.946, 8.126, 13.369], [1.43, 6.865, 7.297], [8.666, 4.28, 14.232], [1.761, 5.754, 6.146], [6.398, 1.205, 11.407], [10.333, 3.812, 9.36], [8.563, 4.352, 5.313], [8.586, 8.269, 13.319], [5.712, 1.647, 7.697], [4.496, 8.068, 9.909], [5.797, 2.002, 6.126], [10.279, 9.892, 12.04], [2.737, 7.598, 7.927], [9.898, 2.016, 5.618], [8.268, 2.26, 21.75], [9.741, 9.259, 23.134], [4.39, 7.584, 19.476], [9.743, 2.259, 23.134], [1.904, 7.508, 22.031], [6.88, 4.09, 19.805], [0.537, 4.007, 23.502], [3.017, 5.758, 21.746], [9.366, 5.779, 17.886], [5.738, 5.76, 21.553], [8.596, 0.51, 23.563], [3.345, 4.009, 23.561], [8.266, 5.762, 21.75], [4.287, -1.17, 17.518], [5.552, 2.249, 19.414], [2.843, 7.347, 18.164], [0.536, 7.509, 23.505], [8.153, 7.467, 16.133], [5.737, 9.259, 21.553], [5.586, 9.27, 19.395], [1.62, 3.921, 19.871], [10.668, 5.743, 19.491], [0.491, 2.258, 21.546], [5.785, 0.508, 23.51], [3.019, 2.259, 21.746], [8.597, 7.511, 23.563], [4.491, 2.258, 23.136], [1.682, 0.481, 19.789], [7.154, 0.51, 22.038], [3.344, 0.51, 23.56], [8.942, 0.79, 16.271], [4.138, 2.238, 17.891], [7.156, 4.01, 22.036], [9.452, 2.548, 17.874], [5.497, 5.769, 19.404], [0.296, 9.284, 19.424], [0.488, 9.258, 21.547], [4.4, 0.428, 19.622], [0.489, 5.759, 21.548], [8.598, 4.012, 23.562], [8.277, 7.604, 18.225], [7.152, 7.51, 22.04], [1.906, 4.007, 22.031], [1.642, 2.235, 17.768], [2.918, 3.989, 18.276], [2.974, 0.522, 18.185], [9.552, 4.052, 19.77], [4.488, 9.258, 23.137], [6.899, 7.5, 19.821], [4.075, 5.655, 17.881], [2.609, 0.482, 16.074], [8.187, 4.047, 18.2], [1.905, 0.509, 22.03], [9.742, 5.759, 23.134], [1.678, 7.587, 19.831], [5.786, 4.008, 23.507], [6.942, 9.343, 17.867], [4.489, 5.758, 23.137], [5.74, 2.258, 21.552], [8.251, 0.547, 18.114], [1.684, 9.228, 17.734], [6.158, 8.327, 11.968], [3.344, 7.509, 23.559], [6.941, 2.289, 17.943], [0.536, 0.51, 23.502], [9.454, 9.224, 17.94], [1.607, 5.722, 18.077], [9.659, 0.574, 19.595], [0.251, 2.324, 19.389], [3.016, 9.259, 21.747], [8.265, 9.26, 21.75], [5.784, 7.509, 23.512], [0.631, 6.129, 15.524], [6.308, 9.18, 14.465], [5.104, 7.102, 15.984], [9.378, 3.158, 10.745], [4.196, 5.494, 15.382], [3.486, 9.019, 14.734], [2.642, 4.043, 16.142], [6.909, 0.517, 19.863], [5.151, 3.904, 12.589], [5.017, 8.881, 15.708], [3.64, 2.471, 14.349], [6.667, 4.48, 11.565], [2.238, 2.213, 15.534], [6.652, 6.607, 13.958], [4.381, 3.998, 19.718], [6.953, 6.304, 15.788], [1.909, 9.177, 15.654], [10.149, 4.894, 14.376], [7.61, 0.102, 11.554], [5.952, 5.994, 10.86], [0.582, 1.83, 14.929], [9.65, 7.524, 19.751]]}, "run_times": ["melt and quench of 2 cells with the learned potential PET-MAD, 64 runs (166 atoms): 3,304 to 5,383 s each on 4 vCPUs (AMD EPYC, Intel Xeon).", "r²SCAN relaxation, 123 runs (166 atoms): 114 to 1,283 s each on 16 vCPUs (AMD EPYC, Intel Xeon).", "HSE06 single point, 4 runs (166 atoms): 434 to 530 s each on 16 vCPUs (AMD EPYC)."]}